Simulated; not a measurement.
{"formula": "LaB3O6", "space_group": "C2/c", "property": "point defect", "of": {"defect": "Be on B's site", "site": ["B", "4e", 0, 0.7784, 0.25]}, "method": {"name": "HSE06 supercell at one k-point, with the atoms held where r²SCAN left them after a search in PBEsol, and corrected for its size", "program": "VASP 6.6.1, with our DFT code for the band gap and the permittivities, and pydefect 0.10.1 for the correction", "known_error": "Only two deep acceptors' levels were checked, which were 0.06 and 0.13 eV deeper than measured; it binds localised holes less deeply than our study in r²SCAN, by up to 2 eV in the widest gaps."}, "notes": ["Charges from +1 to −1 were calculated, in a supercell of 80 atoms whose images lie 9.9 Å apart. There, at one mean-value k-point, away from Γ, VASP relaxed nine defect structures with PBEsol, and then, with r²SCAN, the best at each charge that the defect held. A relaxation stops, often at its first step in the second functional, once it is predicted to gain under 4 meV more in the first or 8 meV in the second, and that gain is counted. One that runs out of steps may have up to 50 meV left. The size correction (after Kumagai and Oba) uses a static permittivity of 8.1 to 9.5 by axis. Of two sites it is on the one that is lowest at a charge of −1, by 0.73 eV in PBEsol. Its other charges were started only there, and on another site its levels may differ.", "Only the nearest neighbours are listed, so longer bonds may be left out.", "The remaining notes are on the crystal's structure and ground state.", "The gap in r²SCAN is typically 20 to 30% too narrow, by our tests."], "caution": "Some of these results are doubtful; see the notes after them.", "structure": {"cell": {"a": 9.943, "b": 8.177, "c": 6.515, "beta": 127.09}, "sites": [["La", "4e", 0, 0.1994, 0.25], ["B", "4e", 0, 0.7784, 0.25], ["B", "8f", 0.2264, 0.4304, 0.08], ["O", "8f", 0.1029, 0.3123, 0.9893], ["O", "8f", 0.1062, 0.1142, 0.7163], ["O", "8f", 0.2012, 0.4162, 0.4957]], "relaxed_in": "r²SCAN", "starting_structure": "a measured one from the Crystallography Open Database"}, "values": {"host_band_gap_eV": 7.39, "stable_charges": [0, -1], "further_charges_may_be_stable": true, "transition_levels": [{"charges": "0/-1", "above_valence_band_eV": null, "below_conduction_band_eV": null}]}, "ground_state": {"method": "r²SCAN", "program": "our DFT code", "energy_above_hull_meV_per_atom": 7, "magnetic_order": "none"}, "notes_on_the_results": {"notes": ["VASP then ran HSE06 on three of the defect's structures and on the perfect cell, with the atoms held. Those are the states that were stable in r²SCAN or might become so, and the hybrid hasn't tested any other charge. The valence-band top is the perfect cell's highest level, moved by r²SCAN's step from its k-point to the true top, and the gap of 7.4 eV is HSE06's by our DFT code.", "As the Fermi level rises through the gap, the defect's charge goes from 0 to −1. (0/−1) isn't settled: at a charge of 0, the study in r²SCAN, with self-interaction taken out, traps its hole, and the hybrid binds it less than that study does, and by under 0.6 eV if at all, on a structure from that study. It isn't known whether the defect can turn positive.", "Counting from the valence-band top, the study from r²SCAN's energies, in the same gap, has (0/−1) at 1.30 eV. That study's energy at a charge of 0 isn't plain r²SCAN's, whose self-interaction tends to spread a carrier. The trapped hole's energy is taken from its orbital, as calculated in the same structure without that carrier.", "At a charge of −1, it has 4 O at 1.58 to 1.64 Å, where B had 4 O at 1.45 to 1.49 Å.", "With self-interaction taken out, the study in r²SCAN traps a hole 1.30 eV from the valence-band top, at a charge of 0. Methods can differ by half an eV or more on such a carrier, even on one structure.", "Much of the conduction-band bottom lies on La, whose 4f levels r²SCAN misplaces, so the defect's levels are less sure than usual.", "These further numbers aren't settled. A state at a charge of 0 isn't counted, since a carrier is bound less than in r²SCAN with its self-interaction taken out. If it is counted, then by HSE06's own states, at 0 and −1, (0/−1) lies 0.53 eV above the valence-band top.", "No starting structure put a second hole into the first one's distortion, so a state with two may lie lower than any here, which would deepen its level or add one.", "HSE06 often makes so wide a gap too narrow, by a few tenths of an eV or, in the widest, by over 2 eV, so levels may lie further from one edge or both than is given, and one just inside the true gap may be missed.", "Another form of this crystal is 5 meV per atom lower, so this one may be unstable to a distortion that this supercell can't hold."]}, "run_times": {"this_property": ["Our DFT code, r²SCAN single point (20 atoms, 48 k-points): 12 s on 4 vCPUs (AMD EPYC).", "Our DFT code, HSE06 single point with band energies (20 atoms, 3×3×3 k-mesh, bands at 2 k-points): 50 s on 16 vCPUs (AMD EPYC).", "Our DFT code, r²SCAN single point with band energies (20 atoms, 100 k-points, bands at 4 k-points): 13 s on 4 vCPUs (AMD EPYC).", "Our DFT code, r²SCAN DFPT Γ-point phonons, permittivity and Born charges with their ground state (20 atoms, 48 k-points, further k-points of its own for the field's response): 25 s on 16 vCPUs (AMD EPYC).", "pydefect, finite-size charge corrections, 17 runs: 2 to 4 s each on 4 vCPUs (AMD EPYC), summing to 47 s.", "Its runs, timed or not, include those on the perfect crystal, and the semilocal search for the defect's structures."]}}